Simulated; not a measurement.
{"formula": "Li4PaSe4", "space_group": "C2/m", "property": "Bader charges", "method": {"name": "r²SCAN, with Bader's analysis of the density", "program": "our DFT code", "known_error": "In our tests on over 100 crystals, our DFT code's and VASP's mean charges of an element differed by 0.01 e in the median, and by about 0.3 e at most, in perchlorates, where our DFT code's match a calculation with all the electrons."}, "notes": ["Sites are numbered by element in the order of the structure's list, and are given only where an element's atoms differ by 0.05 e or more.", "A Bader charge is not an oxidation state: in a salt it's usually smaller, and in an alloy it also counts how the atoms share the space.", "Our own script averages the atoms' charges, and gives any maximum of the density on a bond between two like atoms of a non-metal or metalloid to those atoms.", "The values leave out spin–orbit coupling.", "The remaining notes are on the crystal's structure and ground state.", "Few compounds of Pa have been made, so a missing competing phase is likelier than usual.", "A partly filled 5f shell has several states in r²SCAN, and a calculation can end in one that is up to 0.1 eV per atom above the lowest, with another gap and another ranking of the magnetic orders. An order of the 5f electrons can distort a crystal far more here than it really does: in our tests it strained a cubic one by 3.5%.", "r²SCAN puts the filled 5f levels of protactinium too high and the empty ones too low, so the real gap may be much wider than r²SCAN's.", "With spin–orbit coupling a gap in r²SCAN is usually too narrow, so it needn't be nearer the real one than the gap without.", "r²SCAN can choose the wrong magnetic order, or give one to a crystal that really has none."], "caution": "The crystal's structure or ground state is in some doubt; see the notes after the results.", "structure": {"cell": {"a": 19.572, "b": 4.225, "c": 6.893, "beta": 125.46}, "sites": [["Li", "4i", 0.0925, -0.5, 0.5427], ["Li", "4i", 0.3112, 0, 0.6908], ["Pa", "2a", 0, 0, 0], ["Se", "4i", 0.1523, 0, 0.4665], ["Se", "4i", 0.4364, 0, 0.1382]], "relaxed_in": "r²SCAN", "starting_structure": "a calculated one from the Alexandria database"}, "values": {"mean_charges_e": {"Li": 0.89, "Pa": 2.11, "Se": -1.42}, "charges_of_unlike_sites_e": {"Se1": -1.5, "Se2": -1.33}, "mean_basin_volumes_Å3": {"Li": 4.0, "Pa": 21.2, "Se": 44.5}}, "ground_state": {"method": "r²SCAN", "program": "our DFT code", "energy_above_hull_meV_per_atom": 8, "magnetic_order": "antiferromagnetic"}, "notes_on_the_results": {"notes": ["The basins leave out 7% of the cell, where the density is under 0.001 electrons per bohr³.", "The remaining notes are on the crystal's structure and ground state.", "The crystal's relaxation moved far from the starting structure.", "The ground state's moments on protactinium are the spins alone, without the orbital moments that spin–orbit coupling brings. The real moments on protactinium, and their order, may be quite different, or they may vanish."]}, "run_times": {"this_property": ["Our DFT code, r²SCAN single point with Bader charges (18 atoms, 100 k-points, spin-polarised): 89 s on 16 vCPUs (Intel Xeon)."]}}